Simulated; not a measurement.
{"material": "amorphous Ta₇₀Hf₁₇Ti₁₃ oxide", "nominal_atomic_percent": {"Hf": 5.07, "O": 70.15, "Ta": 20.9, "Ti": 3.88}, "how_its_cells_were_made": "The learned potential PET-MAD-S 1.6 cooled 6 melts of about 100 atoms (starting temperature 4100 to 4500 K) at 89 to 98 K/ps, with its pressure corrected to DFT's, to 45% of their starting temperature, and then to 300 K in a few ps. VASP, in r²SCAN+rVV10 without spin, then relaxed each glass's atoms and volume at 0 K. Springs kept the hot anions from pairing. So fast a quench leaves more disorder than a real glass has, and the composition may really crystallise or unmix.", "cell": "Number 1 of 5. One cell's values scatter about the glass's.", "atoms_in_the_cell": {"Hf": 5, "O": 73, "Ta": 22, "Ti": 4}, "structure": {"method": "A learned potential's quench, last relaxed in r²SCAN+rVV10 by our DFT code.", "cubic_cell_side_angstrom": 11.252, "positions_angstrom": {"Hf": [[1.17, 3.1, 4.25], [0.55, 8.93, 10.6], [2.5, 2.05, 1.58], [10.48, 3.72, 1.65], [8.75, 2.29, 4.31]], "O": [[10.34, 3.39, 3.82], [5.51, 7.68, 4.55], [3.63, 7.58, 6.8], [3.43, 6.2, 3.99], [9.74, 11.05, 10.96], [0.68, 2.39, 2.37], [1.23, 4.02, 8.76], [1.54, 6.17, 6.23], [6.89, 9.26, 9.87], [7.89, 6.45, 5.47], [1.57, 9.38, 7.2], [2.47, 1.48, 4.27], [7.57, 4.63, 7.61], [6.15, 5.58, 3.01], [5.66, 2.38, 1.87], [8.0, 6.7, 10.58], [10.18, 5.02, 6.05], [7.6, 7.55, 7.66], [4.57, 10.23, 0.31], [3.61, 8.48, 2.4], [7.83, 0.46, 4.91], [6.94, 3.16, 4.24], [10.77, 1.94, 8.73], [5.53, 9.26, 6.42], [6.07, 4.52, 0.57], [2.53, 8.62, 10.78], [9.68, 9.24, 2.82], [0.95, 5.12, 3.8], [10.09, 2.11, 0.47], [5.59, 6.18, 8.92], [3.54, 4.77, 7.68], [5.41, 11.05, 3.86], [9.82, 6.52, 3.74], [4.0, 6.01, 1.48], [6.48, 0.3, 7.26], [5.31, 1.24, 9.76], [2.87, 9.68, 4.87], [10.54, 8.64, 8.97], [9.97, 5.81, 1.41], [3.96, 10.42, 8.31], [1.45, 4.39, 0.94], [5.34, 5.49, 6.14], [9.69, 5.94, 8.8], [10.44, 9.62, 5.37], [10.32, 7.48, 6.56], [2.7, 3.96, 5.53], [0.71, 2.57, 6.3], [0.8, 10.73, 9.75], [5.36, 2.7, 7.25], [0.99, 9.77, 1.2], [7.73, 9.35, 5.05], [8.45, 3.44, 2.08], [8.93, 2.49, 6.39], [10.17, 10.98, 7.46], [3.01, 1.8, 7.94], [9.03, 0.77, 2.75], [3.15, 5.47, 10.33], [1.42, 1.69, 11.17], [10.34, 0.84, 4.97], [3.75, 2.73, 0.21], [0.6, 6.72, 10.19], [2.85, 3.66, 2.87], [7.38, 10.57, 1.03], [10.63, 4.5, 10.77], [5.35, 3.93, 9.63], [10.25, 8.04, 0.42], [4.25, 0.19, 6.02], [3.05, 0.11, 2.14], [1.19, 6.88, 1.79], [5.48, 7.46, 10.94], [7.4, 1.87, 11.22], [6.36, 8.22, 1.96], [0.59, 7.87, 4.0]], "Ta": [[6.67, 3.83, 2.52], [2.87, 9.55, 1.11], [0.01, 6.44, 5.12], [8.61, 0.77, 0.87], [10.97, 9.24, 7.26], [6.15, 9.3, 0.36], [9.86, 6.33, 10.73], [1.33, 5.01, 10.36], [10.39, 1.51, 6.84], [4.86, 0.9, 7.99], [3.56, 11.23, 4.11], [5.57, 2.65, 11.09], [10.65, 7.57, 2.44], [2.27, 3.34, 7.35], [11.17, 1.02, 10.31], [5.11, 7.15, 2.85], [5.69, 4.47, 7.72], [9.26, 10.42, 4.26], [3.45, 5.89, 5.92], [8.91, 5.9, 7.09], [2.38, 5.51, 2.39], [3.55, 9.47, 6.73]], "Ti": [[6.89, 7.86, 5.79], [4.94, 5.67, 10.73], [6.3, 10.82, 5.56], [6.87, 7.49, 9.38]]}}, "density": {"method": "The volume that VASP's r²SCAN+rVV10 gave after the learned potential's quench.", "known_error": "It was 4% from the measured density (root mean square) in 45 oxide glasses and dense films.", "g_per_cm3": 7.27}, "thermal_conductivity": {"method": "Calculated by the harmonic theory of Allen and Feldman, in r²SCAN+rVV10 without spin, by our plane-wave PAW DFT code. That relaxed the cell's atoms again at its volume, to 0.003 eV/Å, and found its force constants by perturbation theory, at 500 eV and Γ. They were interpolated to 4×4×4 wavevectors, with the long-ranged forces of the Born charges. A mode's diffusivity sums its couplings to the others by the heat flux, and we gave that sum's delta function a Gaussian's standard deviation of 1.1 meV, which is four spacings of the lower half of the modes. The modes have Bose–Einstein statistics, and the structure is frozen at every temperature. Anharmonicity, the long free paths of sound waves, any electrons' heat and a film's interfaces are left out.", "known_error": "It usually reads low, and it failed its check on films. For about 55 bulk oxide glasses at room temperature, it gave a median 0.8 of the measured value, and 0.65 to 1.1 for eight in ten. About a quarter of those were measured as diffusivities, which we multiplied by our own heat capacities. For 19 oxide and nitride films the median was 0.8 too, but that range was 0.5 to 1.6, and it predicted the changes between one laboratory's films no better than assuming none. In–Zn and In–Ga–Zn oxides read 0.45 to 0.75, and no oxide of Hf or Zr could be checked. Other temperatures are nearly unchecked, and the cold values can be much lower still, as Si₃N₄'s was at 100 K.", "cautions": ["Some of these results are doubtful; see the notes after them."], "at_300_k_w_per_m_k": 0.655, "along_x_y_and_z_at_300_k_w_per_m_k": [0.651, 0.672, 0.641], "by_temperature_w_per_m_k": {"100 K": 0.341, "150 K": 0.456, "200 K": 0.542, "250 K": 0.607, "300 K": 0.655, "400 K": 0.718, "500 K": 0.754, "600 K": 0.777}, "notes_on_the_results": {"cautions": ["In this cell, some interpolated modes away from Γ are imaginary, and are left out."]}}, "dielectric_response": {"method": "Perturbation theory in r²SCAN+rVV10 by our DFT code, on a shifted 2×2×2 mesh, with the ions' part from the harmonic modes at Γ. One soft mode can dominate that part in a cell.", "known_error": "These weren't themselves checked against measurements. In 356 oxide cells both constants were a median 2% above those of a method in VASP, whose static constant erred by about 25% against measured oxides. That one was 1.6 to 1.8 times too high for five of nine films with much La or Zr, and only 0.4 to 0.6 of the four highest measured constants, those of Nb₂O₅, SrTa₂O₆, LaLuO₃ and a bismuth borate.", "electronic_dielectric_constant": 4.28, "static_dielectric_constant": 17.5, "mean_born_charges_e": {"Hf": 5.26, "O": -2.43, "Ta": 6.01, "Ti": 4.78}}, "notes_on_the_results": {"remarks": ["One melt gave no relaxation. The relaxation stalled."]}, "run_times": ["r²SCAN+rVV10 relaxation, perturbation theory with a field and Allen–Feldman sums in our DFT code (104 atoms): 1,356 s on 16 vCPUs (AMD EPYC)."]}